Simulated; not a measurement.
{"property": "formation energy and charge levels of a defect in a 2D semiconductor or insulator", "host": "monolayer HfS₂ (1T)", "formula": "HfS2", "defect": "Al on a site of Hf", "symbol": "Al_Hf", "series": ["Atoms on a site of Hf, in monolayer HfS₂, with what is put in changing", "Monolayers with Al on the site of a cation, with the host changing"], "method": "Plane-wave PAW DFT in our DFT code, on a free-standing monolayer that repeats only in its plane, with no symmetry and no vibrations. r²SCAN+rVV10 made 68 rough relaxations in a cell of 36 sites at one k-point, from different sites, remade bonds, random moves and net spins, and from the lowest neutral shapes among 120 relaxations in the learned potential PET-MAD and in another. r²SCAN+rVV10 relaxed the lowest few at each charge in the main cell of 108 sites at Γ, and HSE06, which has no dispersion here, relaxed the lowest few of those, and each charge's shape at the next. r²SCAN+rVV10 also tried HSE06's lowest. rev-vdW-DF2 relaxed only r²SCAN+rVV10's lowest, or failing that HSE06's. Each of these three functionals has its own lattice, which is held. Forces were brought under 0.025 eV/Å. The charges from −2 to +2 were tried. The screened hybrid is a single point on HSE06's structure. It is r²SCAN with a share of exact exchange that follows the sheet's calculated screening, from 10% at short range to 100% at long range. Spin–orbit coupling is only in the values that name it, which are single points with any moment along the normal. Each listed charge's lowest state in the main cell was tested by our DFT code's search for lower electronic states. A charged cell is corrected to a lone defect by our own form of the dielectric-slab correction (after Komsa and others, Phys. Rev. X 4, 031044), with r²SCAN+rVV10's static polarisabilities and the far atoms' potentials.", "lab_check_and_known_error": "This kind missed its lab check for levels, sites and ionisation energies, and passed it for the type of doping. The levels were measured by tunnelling in Mo and W dichalcogenides on substrates, while these sheets are free, and are themselves uncertain by 0.1 to 0.35 eV. With spin–orbit shifts added, HSE06's one-electron levels missed 21 measured depths by 0.30 eV on average (14% of the gap, against a mark of 10%), mostly by being shallower, and ordered 87% of clearly different pairs rightly. Its charge transition levels missed 12 by 0.29 eV (15%), the screened hybrid's by 0.27 (14%), and both ordered only 55% rightly. HSE06 had the measured type of doping in 24 of 26 cases, and the site, shape or spin in 10 of 14, some of them measured on thicker crystals, and two hosts' ionisation energies missed by 3% on average. Before doubtful measurements were set aside those were 25 of 29, 10 of 15 and, for three hosts, 6%. No formation energy was checked against a measurement. In r²SCAN+rVV10, and mostly in Mo and W dichalcogenides, a cell about twice as large moved formation energies and levels by 0.02 eV on average (under 1% of the mean energy or gap), though a shallow carrier's can move by 0.2. In that functional VASP repeated 49 formation energies to 0.02 eV on average (0.7% of their mean size), and 99 levels to under 0.01 eV (0.3% of the gap). In 59 cases from across this kind, a search with three times the starts found an HSE06 state that was over 0.1 eV lower (4% of a typical gap) at 10 of 195 charges, by up to 0.85 eV, though at none in a Mo or W dichalcogenide.", "definitions": "A defect counts as named while its guests stay near their sites and no other atom leaves its own by most of a bond. Other defects of the same atoms, such as swaps, weren't searched in full. Charge transition levels are thermodynamic, between the lowest shapes and spins found at each charge, and include the weakly screened energy of charging a sheet in vacuum. Of the band gaps, only the screened hybrid's and G₀W₀'s have that energy too, so a level just beyond another method's edge (a negative depth) can be inside a free sheet's gap. The screened hybrid's depths can be a few tenths of an eV too large, as its gap is mostly wider than G₀W₀'s and lacks spin–orbit coupling. A substrate or a dielectric would narrow the gap, and make donors and acceptors shallower. A carrier spreads over the cell if its mean weight on the outer half of the atoms is over 60% of that on all. A charge that is only such a carrier isn't counted, and a method that doesn't hold a charge has no value for its levels. A defect that is positive at mid-gap acts as a donor, and one that is negative as an acceptor, while a neutral one may still be a deep trap. There two charges are given where a level lies within 0.1 eV, and a neutral defect's spread carrier counts as given up. The screening length is 2π times the in-plane polarisability. One-electron levels are Kohn–Sham eigenvalues above that method's valence band, aligned by the far atoms with no charge correction. They're among the ten bands on either side of the last filled one, less those that spread over the cell. Without spin or spin–orbit coupling each holds two electrons. HSE06's solid reservoirs have r²SCAN+rVV10's cells, which are scaled to its own minimum unless they hold layers, chains or molecules. In a limit that is rich in one of the host's elements, the monolayer sets the other's, and no further compound is considered. A method in which the monolayer is unstable against its elements has no such limits. Heights count from the bent sheet, and nearest atoms are in Å from the defect's middle, with z along the normal. Moments are Hirshfeld's. A small v is a vacancy.", "notes": ["Al_Hf(0) is counted, in r²SCAN+rVV10 and the runs that start from it, with another shape. There: One Al lies on a site of Hf, with 6 S at 2.46 Å.", "At the charge -2, r²SCAN+rVV10 didn't hold a further electron at the defect.", "In the screened hybrid the charge +2 isn't listed as stable, since it's the lowest only at Fermi levels where the perfect sheet itself traps carriers, or within 0.05 eV of those."], "host_values": {"lattice_constants_Å": {"HSE06": [3.649], "r²SCAN+rVV10": [3.633], "rev-vdW-DF2": [3.629]}, "bonds_in_HSE06_Å": {"Hf–S": [2.55]}, "band_gap_eV": {"HSE06": 2.18, "screened hybrid": 3.05, "r²SCAN+rVV10": 1.63, "rev-vdW-DF2": 1.22, "r²SCAN+rVV10 with spin–orbit coupling": 1.56, "G₀W₀ from r²SCAN, on HSE06's structure": 3.04}, "valence_band_from_the_vacuum_eV": {"HSE06": -7.06, "screened hybrid": -7.5, "r²SCAN+rVV10": -6.71, "rev-vdW-DF2": -6.52, "r²SCAN+rVV10 with spin–orbit coupling": -6.64}, "static_screening_length_in_r²SCAN+rVV10_Å": 101.8, "carriers_trapped_by_the_perfect_sheet": {"about": "In the same cells and methods, the sheet with no defect was searched for a pair of holes or of electrons that traps itself, from joined atoms and broken bonds, and in HSE06 for a single carrier, from a few distortions. A positive depth means that they are lower trapped than in the band, and a negative one that the state is metastable. No barrier to trapping was calculated, and none of this was checked against a measurement.", "states": [{"carriers": "two holes", "structure_in_HSE06": "Of the host's atoms, these have drawn together: S–S from 3.65 to 2.09 Å. Of the host's atoms, these have drawn apart: Hf–S from 2.55 to 3.66 Å (×2). The sheet bends by 0.2 Å across the cell.", "transition": "(+2/0)", "above_the_valence_band_eV": {"HSE06": -0.27, "screened hybrid": 0.06, "r²SCAN+rVV10": -0.7}}]}, "formation_energy_eV_per_formula_unit": {"HSE06": -5.32, "r²SCAN+rVV10": -5.21, "rev-vdW-DF2": -4.72}}, "formation_energy_when_neutral_eV": {"caution": "Some of these results are doubtful; see the notes after them.", "from fcc Al and hcp Hf": {"HSE06": 3.89, "r²SCAN+rVV10": 3.55, "rev-vdW-DF2": 3.05}, "on the two limits": "They are lower bounds, since a guest's own compounds with the host's elements may form first, which can raise them by several eV.", "Hf-rich, with Al from fcc Al": {"HSE06": 3.89, "r²SCAN+rVV10": 3.55, "rev-vdW-DF2": 3.05}, "S-rich, with Al from fcc Al": {"HSE06": -1.43, "r²SCAN+rVV10": -1.66, "rev-vdW-DF2": -1.67}, "notes_on_the_results": {"caution": ["The defect overlaps its images, so this value depends on the cell's size. In r²SCAN+rVV10 it moves by +0.21 eV from Γ to the zone's boundary. In r²SCAN+rVV10 and rev-vdW-DF2 a carrier spreads over the cell, unlike in HSE06. At the charge 0, r²SCAN+rVV10 has another shape or spin than HSE06, and rev-vdW-DF2 starts from that."]}}, "charge_with_the_Fermi_level_at_mid_gap": {"HSE06": "-1", "screened hybrid": "-1", "r²SCAN+rVV10": "-1", "rev-vdW-DF2": "-1"}, "charges_stable_within_the_gap": {"HSE06": [1, -1], "screened hybrid": [1, -1]}, "charge_transition_levels": [{"transition": "(+2/+1)", "caution": "Some of these results are doubtful; see the notes after them.", "from_the_vacuum_eV": {"HSE06": -7.42, "screened hybrid": -7.46, "r²SCAN+rVV10": -7.39, "r²SCAN+rVV10 with spin–orbit coupling": -7.39}, "above_the_valence_band_eV": {"HSE06": -0.36, "screened hybrid": 0.04, "r²SCAN+rVV10": -0.68, "r²SCAN+rVV10 with spin–orbit coupling": -0.75}, "below_the_conduction_band_eV": {"HSE06": 2.55, "screened hybrid": 3.02, "r²SCAN+rVV10": 2.31, "r²SCAN+rVV10 with spin–orbit coupling": 2.31}, "notes_on_the_results": {"caution": ["In HSE06 and the screened hybrid the perfect sheet's own level for trapped holes is deeper than this one or within 0.2 eV of it, so in this step the defect holds them little better, if at all. At the charge +2 the carrier is lower when spread over the cell in r²SCAN+rVV10, where a higher state that holds it is counted."]}}, {"transition": "(+1/0)", "caution": "Some of these results are doubtful; see the notes after them.", "from_the_vacuum_eV": {"HSE06": -6.45, "screened hybrid": -6.59, "r²SCAN+rVV10": -6.91, "rev-vdW-DF2": -6.99, "r²SCAN+rVV10 with spin–orbit coupling": -6.97}, "above_the_valence_band_eV": {"HSE06": 0.61, "screened hybrid": 0.9, "r²SCAN+rVV10": -0.2, "rev-vdW-DF2": -0.47, "r²SCAN+rVV10 with spin–orbit coupling": -0.33}, "below_the_conduction_band_eV": {"HSE06": 1.57, "screened hybrid": 2.15, "r²SCAN+rVV10": 1.83, "rev-vdW-DF2": 1.69, "r²SCAN+rVV10 with spin–orbit coupling": 1.9}, "notes_on_the_results": {"caution": ["The defect overlaps its images, so this value depends on the cell's size. In r²SCAN+rVV10 it moves by +0.12 eV from Γ to the zone's boundary. In r²SCAN+rVV10, rev-vdW-DF2 and r²SCAN+rVV10 with spin–orbit coupling a carrier spreads over the cell, unlike in HSE06. At the charge 0, r²SCAN+rVV10 has another shape or spin than HSE06, and rev-vdW-DF2 starts from that. In HSE06 the charge 0 is never the lowest (negative U)."]}}, {"transition": "(0/-1)", "caution": "Some of these results are doubtful; see the notes after them.", "from_the_vacuum_eV": {"HSE06": -6.78, "screened hybrid": -6.82, "r²SCAN+rVV10": -6.49, "rev-vdW-DF2": -6.3, "r²SCAN+rVV10 with spin–orbit coupling": -6.42}, "above_the_valence_band_eV": {"HSE06": 0.28, "screened hybrid": 0.67, "r²SCAN+rVV10": 0.22, "rev-vdW-DF2": 0.22, "r²SCAN+rVV10 with spin–orbit coupling": 0.22}, "below_the_conduction_band_eV": {"HSE06": 1.9, "screened hybrid": 2.38, "r²SCAN+rVV10": 1.4, "rev-vdW-DF2": 1.0, "r²SCAN+rVV10 with spin–orbit coupling": 1.35}, "notes_on_the_results": {"caution": ["The defect overlaps its images, so this value depends on the cell's size. In r²SCAN+rVV10 it moves by -0.19 eV from Γ to the zone's boundary. In r²SCAN+rVV10, rev-vdW-DF2 and r²SCAN+rVV10 with spin–orbit coupling a carrier spreads over the cell, unlike in HSE06. At the charge 0, r²SCAN+rVV10 has another shape or spin than HSE06, and rev-vdW-DF2 starts from that. In HSE06 the charge 0 is never the lowest (negative U)."]}}, {"transition": "(+1/-1)", "from_the_vacuum_eV": {"HSE06": -6.61, "screened hybrid": -6.71, "r²SCAN+rVV10": -6.7, "rev-vdW-DF2": -6.64, "r²SCAN+rVV10 with spin–orbit coupling": -6.7}, "above_the_valence_band_eV": {"HSE06": 0.44, "screened hybrid": 0.79, "r²SCAN+rVV10": 0.01, "rev-vdW-DF2": -0.13, "r²SCAN+rVV10 with spin–orbit coupling": -0.06}, "below_the_conduction_band_eV": {"HSE06": 1.74, "screened hybrid": 2.27, "r²SCAN+rVV10": 1.62, "rev-vdW-DF2": 1.35, "r²SCAN+rVV10 with spin–orbit coupling": 1.62}}], "agreement_of_the_methods": "HSE06, r²SCAN+rVV10 and rev-vdW-DF2 agree on the sign of the formation energy from the elements, and span 0.84 eV, or 22% of the largest. HSE06, screened hybrid, r²SCAN+rVV10 and rev-vdW-DF2 agree on its charge at mid-gap. From the vacuum, the 3 functionals' (+2/+1) levels span 0.07 eV, or 3% of HSE06's gap. From the vacuum, the 4 functionals' (+1/0) levels span 0.54 eV, or 25% of HSE06's gap. From the vacuum, the 4 functionals' (0/-1) levels span 0.52 eV, or 24% of HSE06's gap. From the vacuum, the 4 functionals' (+1/-1) levels span 0.10 eV, or 5% of HSE06's gap.", "states": [{"charge": 2, "method": "HSE06", "net_spin_μB": 1, "structure": "One S lies 0.12 Å from the sheet's middle plane, bridging two atoms, with 1 S at 2.09 Å, 1 Al at 2.29 Å and 2 Hf at 2.72 and 2.87 Å. One Al lies 0.64 Å along the normal and 0.75 Å sideways from a site of Hf, with 4 S at 2.20, 2.22, 2.25 and 2.29 Å and 2 Hf at 3.16 and 3.18 Å. From it, that site's other neighbours are 2 S at 3.22 and 3.70 Å. A site of S is empty, and around it Hf–Hf is 4.03 Å, against 3.65 Å in the perfect sheet. Those two sites are 2.54 Å apart. The sheet bends by 0.3 Å across the cell.", "largest_moments_μB": ["S 0.62", "S 0.18"], "Bader_charges_e": ["S -0.76", "Al +2.34"], "one_electron_levels_in_the_gap_eV": {"HSE06": ["1.08: down, empty, 87% on S, 13% on Hf"], "r²SCAN+rVV10 with spin–orbit coupling": ["0.30: empty"]}, "charge_correction_eV": 1.89, "nearest_atoms": ["S 0.39 0.35 -0.04", "Al -1.43 -0.89 -0.67", "S -0.64 1.45 1.41", "S -0.74 -2.76 -1.60", "S -2.74 0.58 -1.69", "S -2.54 -1.52 1.18", "Hf 1.14 2.94 0.26", "Hf 3.03 -0.60 0.56", "S 1.17 -1.81 1.79", "Hf -4.53 -0.53 -0.12", "Hf -2.65 -3.76 -0.08", "S 2.87 1.68 1.67", "S 2.84 -2.40 -1.21", "S -0.64 3.64 -1.38", "S 4.57 0.50 -1.14", "S -4.44 -2.64 -1.54", "S 2.89 3.66 -1.29", "Hf 1.05 -3.71 0.04", "Hf -2.67 2.68 -0.17"]}, {"charge": 1, "method": "HSE06", "net_spin_μB": 0, "structure": "One Al lies 0.64 Å along the normal and 0.65 Å sideways from a site of Hf, with 4 S at 2.22, 2.25 (×2) and 2.31 Å and 2 Hf at 3.21 Å. From it, that site's other neighbours are 2 S at 2.86 and 3.63 Å. Of the host's atoms, these have drawn together: S–S from 3.56 to 2.14 Å. The sheet bends by 0.3 Å across the cell.", "Bader_charges_e": ["Al +2.35"], "one_electron_levels_in_the_gap_eV": {"HSE06": [], "r²SCAN+rVV10 with spin–orbit coupling": []}, "charge_correction_eV": 0.47, "nearest_atoms": ["Al 0.00 0.00 -0.61", "S 1.88 1.34 -0.54", "S 0.76 2.17 1.08", "S 0.64 -1.94 -1.48", "S -1.38 1.36 -1.73", "S -1.20 -0.64 1.20", "S 2.48 -0.93 1.88", "Hf -3.16 0.31 -0.15", "Hf -1.28 -2.90 -0.03", "Hf 2.39 -2.78 0.32", "Hf -1.30 3.52 -0.30", "S -3.09 -1.83 -1.52", "Hf 4.21 0.22 0.63"], "next_states_found": [{"higher_by_eV": {"HSE06": 0.01}, "net_spin_μB": 0, "structure": "One Al lies 0.51 Å sideways from a site of Hf, with 6 S at 2.27 (×2), 2.46 (×2) and 2.50 (×2) Å and 3 Hf at 3.23 and 3.41 (×2) Å. Of the host's atoms, these have drawn together: S–S from 3.56 to 2.17 Å. The sheet bends by 0.2 Å across the cell."}]}, {"charge": 0, "method": "HSE06", "net_spin_μB": 1, "structure": "One Al lies 0.24 Å sideways from a site of Hf, with 6 S at 2.36 (×2), 2.45 (×2) and 2.49 (×2) Å and 3 Hf at 3.40 and 3.49 (×2) Å. Around a taken site of Hf, S–S has closed from 3.56 to 2.95 Å.", "largest_moments_μB": ["S 0.41", "S 0.41"], "Bader_charges_e": ["Al +2.36"], "one_electron_levels_in_the_gap_eV": {"HSE06": ["1.00: down, empty, 88% on S, 9% on Hf"], "r²SCAN+rVV10 with spin–orbit coupling": []}, "nearest_atoms": ["Al 0.00 0.00 -0.01", "S 0.19 2.15 1.16", "S 1.77 1.25 -1.17", "S 0.12 -1.89 -1.41", "S -1.69 -0.84 1.40", "S 1.82 -0.84 1.47", "S -1.65 1.16 -1.47", "Hf -1.70 -2.95 0.00", "Hf 1.91 -2.92 0.06", "Hf -3.49 0.20 -0.06", "Hf -1.70 3.33 -0.22", "Hf 3.73 0.19 0.22", "Hf 2.02 3.50 0.00"], "next_states_found": [{"higher_by_eV": {"HSE06": 0.02}, "net_spin_μB": 1, "structure": "One Al lies on a site of Hf, with 6 S at 2.46 (×5) and 2.47 Å."}]}, {"charge": -1, "method": "HSE06", "net_spin_μB": 0, "structure": "One Al lies on a site of Hf, with 6 S at 2.46 Å.", "Bader_charges_e": ["Al +2.36"], "one_electron_levels_in_the_gap_eV": {"HSE06": [], "r²SCAN+rVV10 with spin–orbit coupling": []}, "charge_correction_eV": 0.49, "nearest_atoms": ["Al 0.00 0.00 0.00", "S 1.75 1.01 -1.40", "S 0.00 -2.02 -1.40", "S -1.75 1.01 -1.40", "S -1.76 -1.01 1.40", "S 0.00 2.03 1.40", "S 1.75 -1.01 1.40", "Hf 1.79 -3.10 0.00", "Hf -1.79 3.10 0.00", "Hf 3.58 0.00 0.00", "Hf -1.79 -3.10 0.00", "Hf 1.79 3.10 0.00", "Hf -3.58 0.00 0.00"]}], "run_times": ["r²SCAN+rVV10 single point in our DFT code (36 atoms): 14 s on 4 vCPUs (AMD EPYC).", "r²SCAN+rVV10 rough relaxations of the search, up to eight in turn, in our DFT code, 17 runs (36 atoms): 55 to 1,804 s each on 4 vCPUs (AMD EPYC, Intel Xeon).", "relaxations with a learned potential, and not DFT (36 atoms): 10 s on one shared H100.", "relaxations with the learned potential PET-MAD, and not DFT (36 atoms): 68 s on 16 vCPUs (AMD EPYC).", "r²SCAN+rVV10 single point in our DFT code, 6 runs (108 atoms): 43 to 316 s each on 16 vCPUs (AMD EPYC, Intel Xeon).", "r²SCAN+rVV10 relaxation in our DFT code, 14 runs (108 atoms): 75 to 788 s each on 16 vCPUs (AMD EPYC, Intel Xeon).", "HSE06 single point in our DFT code (108 atoms): 17 s on one H200.", "HSE06 relaxation in our DFT code, 12 runs (108 atoms): 16 to 34 s each on one H100.", "HSE06 search for a lower electronic state in our DFT code, 6 runs (108 atoms): 32 to 81 s each on one H100.", "r²SCAN+rVV10 search for a lower electronic state in our DFT code, 5 runs (108 atoms): 201 to 480 s each on 16 vCPUs (AMD EPYC, Intel Xeon).", "screened hybrid single point in our DFT code (108 atoms): 38 s on one H200.", "screened hybrid single point with a search for a lower electronic state in our DFT code, 4 runs (108 atoms): 44 to 96 s each on one H100.", "rev-vdW-DF2 single point in our DFT code (108 atoms): 30 s on 16 vCPUs (AMD EPYC).", "rev-vdW-DF2 relaxation with a search for a lower electronic state in our DFT code, 4 runs (108 atoms): 56 to 585 s each on 16 vCPUs (AMD EPYC, Intel Xeon).", "r²SCAN+rVV10 spin–orbit single point in our DFT code (108 atoms): 22 s on one H100.", "r²SCAN+rVV10 spin–orbit single point with a search for a lower electronic state in our DFT code, 4 runs (108 atoms): 20 to 49 s each on one H100."]}